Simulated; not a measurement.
{"formula": "Ta6MnFe", "space_group": "I4/mmm", "property": "electric field gradients and quadrupole couplings", "method": {"name": "r²SCAN", "program": "dft", "known_error": "In our tests on 74 crystals, none a known magnet or with a U, 83 quadrupole couplings lay typically 10% from the measured ones, but small ones can be far off, and in four salts with nearly degenerate d orbitals Fe's Mössbauer splittings were mostly 1.6 to 3 times too large."}, "notes": ["The gradients are for atoms at rest. Vzz is the tensor's principal value of largest size. A coupling is the size of eQVzz/h, for the isotope's tabulated quadrupole moment Q (Stone, IAEA, INDC(NDS)-0833, 2021). A site's number counts its element's sites in the structure's order.", "Spin–orbit coupling is left out, which can move the gradients at and beside Ta. In our tests it moved some heavy elements' by next to nothing, and Bi's in Bi₂Se₃ by over half.", "The gradients are those of the magnetic state, whose order, uneven filling of the orbitals or slight distortion can give a site a gradient or an asymmetry that the structure's symmetry forbids. Where it makes a site's atoms differ, the largest is given. An NQR line leaves out the hyperfine field of that order, which would split it.", "The remaining notes are on the crystal's structure and ground state.", "r²SCAN puts the magnetic metals Cr, Fe and Co too low in energy beside many of their compounds, so one that has been made can seem unstable, most of all where that element is among its competing phases.", "r²SCAN can give a metal moments that are too large, or that the real one lacks, and can choose the wrong order."], "caution": "Some of these results are doubtful; see the notes after them.", "values": {"sites": {"Ta1": {"Vzz_1e21_V_per_m2": 11.9, "asymmetry": 0.0, "isotope": "181Ta", "quadrupole_coupling_size_MHz": 915, "highest_NQR_line_MHz": 196}, "Ta2": {"Vzz_1e21_V_per_m2": 5.06, "asymmetry": 0.12, "isotope": "181Ta", "quadrupole_coupling_size_MHz": 388, "highest_NQR_line_MHz": 83.0}, "Mn": {"Vzz_1e21_V_per_m2": -3.8, "asymmetry": 0.0, "Vzz_axis": "along c", "isotope": "55Mn", "quadrupole_coupling_size_MHz": 30.3, "highest_NQR_line_MHz": 9.09}, "Fe": {"Vzz_1e21_V_per_m2": -3.21, "asymmetry": 0.0}}}, "structure": {"cell": {"a": 4.439, "c": 13.164}, "sites": [["Ta", "4e", 0, 0, 0.2498], ["Ta", "8g", 0, 0.5, 0.1144], ["Mn", "2a", 0, 0, 0], ["Fe", "2b", 0, 0, 0.5]], "relaxed_in": "r²SCAN", "starting_structure": "a calculated one from the Alexandria database"}, "ground_state": {"method": "r²SCAN", "program": "dft", "energy_above_hull_meV_per_atom": 54, "magnetic_order": "antiferromagnetic", "kind_of_order_is_decided_in_this_method": false}, "notes_on_the_results": {"notes": ["By Löwdin's projections, Mn's d orbitals hold 5.97 electrons, and dxy + dx²−y² − (dxz + dyz)/2 − dz² is −0.05, with z along the axis of Vzz. These counts move charge from anions to cations, so they compare only between sites with like neighbours, and to about 0.03 electron. A positive imbalance makes Vzz more positive, but uneven p orbitals, which aren't counted, often outweigh it.", "At Ta1, Ta2 and Fe, a coarser mesh of k-points may change the gradient by up to a quarter, or by 0.04 × 10²¹ V/m² where it is small.", "The remaining notes are on the crystal's structure and ground state.", "The magnetic order is undecided, since the lowest states are too close to rank with confidence."]}, "run_times": {"this_property": ["r²SCAN single point with electric field gradients, 2 runs (16 atoms, spin-polarised): 58 s (384 k-points) and 1.7 min (726 k-points) on 16 vCPUs (AMD EPYC).", "r²SCAN single point (16 atoms, 384 k-points, spin-polarised): 59 s on 16 vCPUs (AMD EPYC).", "Together these used 58 vCPU-minutes."]}}